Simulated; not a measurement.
{"formula": "ScCoAl", "space_group": "Amm2", "property": "electric field gradients and quadrupole couplings", "method": {"name": "r²SCAN", "program": "dft", "known_error": "In our tests on 74 crystals, none a known magnet or with a U, 83 quadrupole couplings lay typically 10% from the measured ones, but small ones can be far off, and in four salts with nearly degenerate d orbitals Fe's Mössbauer splittings were mostly 1.6 to 3 times too large."}, "notes": ["The gradients are for atoms at rest. Vzz is the tensor's principal value of largest size. A coupling is the size of eQVzz/h, for the isotope's tabulated quadrupole moment Q (Stone, IAEA, INDC(NDS)-0833, 2021). A site's number counts its element's sites in the structure's order.", "The remaining notes are on the crystal's structure and ground state.", "r²SCAN puts the magnetic metals Cr, Fe and Co too low in energy beside many of their compounds, so one that has been made can seem unstable, most of all where that element is among its competing phases.", "r²SCAN can give a metal moments that are too large, or that the real one lacks, and can choose the wrong order."], "caution": "Some of these results are doubtful; see the notes after them.", "structure": {"cell": {"a": 8.352, "b": 5.112, "c": 8.742}, "sites": [["Sc", "4c", 0.1753, 0, 0], ["Sc", "4c", 0.3069, 0, 0.3353], ["Co", "2a", 0, 0, 0.4992], ["Co", "2b", 0.5, 0, 0.8341], ["Co", "4d", 0, 0.2362, 0.2583], ["Al", "4c", 0.2425, 0, 0.6773], ["Al", "4e", 0.5, 0.2456, 0.0785]], "relaxed_in": "r²SCAN", "starting_structure": "a calculated one from the Materials Project"}, "values": {"sites": {"Sc1": {"Vzz_1e21_V_per_m2": -1.12, "asymmetry": 0.63, "isotope": "45Sc", "quadrupole_coupling_size_MHz": 5.95, "highest_NQR_line_MHz": 1.22}, "Sc2": {"Vzz_1e21_V_per_m2": 1.58, "asymmetry": 0.65, "isotope": "45Sc", "quadrupole_coupling_size_MHz": 8.4, "highest_NQR_line_MHz": 1.72}, "Co1": {"Vzz_1e21_V_per_m2": -1.02, "asymmetry": 0.94, "isotope": "59Co", "quadrupole_coupling_size_MHz": 10.3, "highest_NQR_line_MHz": 2.0}, "Co2": {"Vzz_1e21_V_per_m2": -1.54, "asymmetry": 0.14, "isotope": "59Co", "quadrupole_coupling_size_MHz": 15.6, "highest_NQR_line_MHz": 3.34}, "Co3": {"Vzz_1e21_V_per_m2": 1.31, "asymmetry": 0.42, "isotope": "59Co", "quadrupole_coupling_size_MHz": 13.3, "highest_NQR_line_MHz": 2.79}, "Al1": {"Vzz_1e21_V_per_m2": -1.06, "asymmetry": 0.13, "Vzz_axis": "towards a neighbouring Co", "isotope": "27Al", "quadrupole_coupling_size_MHz": 3.77, "highest_NQR_line_MHz": 1.13}, "Al2": {"Vzz_1e21_V_per_m2": -1.4, "asymmetry": 0.35, "Vzz_axis": "at 20° to its shortest bond (to Co)", "isotope": "27Al", "quadrupole_coupling_size_MHz": 4.97, "highest_NQR_line_MHz": 1.46}}}, "ground_state": {"method": "r²SCAN", "program": "dft", "energy_above_hull_meV_per_atom": 37, "magnetic_order": "antiferromagnetic", "kind_of_order_is_decided_in_this_method": false}, "notes_on_the_results": {"notes": ["By Löwdin's projections, Al1's p orbital along the axis of Vzz holds 0.99 electrons, and the two across it 0.91 each on average; Al2's p orbital along the axis of Vzz holds 0.97 electrons, and the two across it 0.83 each on average. These counts move charge from anions to cations, so they compare only between sites with like neighbours, and to about 0.03 electron. In our tests an imbalance of under 0.2 electron followed the gradient poorly.", "At Sc1, Sc2, Co1, Co2 and Co3, a coarser mesh of k-points may change the gradient by up to a quarter, or by 0.04 × 10²¹ V/m² where it is small.", "The gradients are those of the magnetic state, whose order, uneven filling of the orbitals or slight distortion can give a site a gradient or an asymmetry that the structure's symmetry forbids. Where it makes a site's atoms differ, the largest is given. Vzz runs from +1.50 to +1.58 at Sc2. An NQR line leaves out the hyperfine field of that order, which would split it.", "Where the asymmetry is near 1, Vzz's sign and axis say little.", "The remaining notes are on the crystal's structure and ground state.", "The magnetic order is undecided, since the lowest states are too close to rank with confidence.", "In its magnetic order, a distortion strains the crystal by up to 0.4% and shifts atoms by up to 0.02 Å, which is averaged out in the structure that is given."]}, "run_times": {"this_property": ["r²SCAN single point with electric field gradients, 2 runs (24 atoms, spin-polarised): 6.8 min (240 k-points) and 7.9 min (512 k-points) on 16 vCPUs (AMD EPYC).", "r²SCAN single point (24 atoms, 256 k-points, spin-polarised): 4.6 min on 16 vCPUs (AMD EPYC).", "Together these used 5.2 vCPU-hours."]}}